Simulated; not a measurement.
{"fragment": "AlH(iPr-amd)", "formula": "AlC8H18N2", "abbreviations": {"iPr-amd": "N,N'-diisopropylacetamidinate, C8H17N2"}, "face": "η₂-CuAl(001)", "about": "Part of a network of reactions for the thermal atomic layer deposition of CuAl on itself. The slab was cut from the crystal at rev-vdW-DF2's lattice (a = 12.064, b = 4.085, c = 6.914 Å), and is 11.3 Å thick, with its lowest 70% of atoms held and Al and Cu outermost. That cell is monoclinic, with β = 124.9°. In rev-vdW-DF2 it had the lowest surface energy of 43 endings of 6 low-index faces that aren't polar, each in its smallest cell, at chemical potentials midway between those of the film's equilibria with its two neighbouring solids. In rev-vdW-DF2's tests of this slab with Cl, CO and an adatom, a finer k-mesh than the energies' moved an energy of adsorption by up to 0.02 eV (1.6%), a wider cell (where the site was the same) by 0.01 eV (1.1%), and more held layers by 0.05 eV (3.6%), where the percentages are of those energies' mean size. The film is taken to be this form of the crystal, though it may grow in another, or be amorphous.", "method": "Plane-wave PAW DFT. rev-vdW-DF2 made the structures and vibrations, from starts that learned potentials proposed, and r²SCAN+rVV10, optB88-vdW and RPBE are single points on those structures. optB88-vdW is close kin to rev-vdW-DF2, so their agreement shows little, and RPBE has no dispersion, so it binds large fragments too weakly. A star marks what is adsorbed. Each fragment is alone in its cell on a clean face, where a film that grows is crowded and rough. Energies are electronic, with no zero-point energy unless they say so. The slab is Al72Cu66, with its lowest 96 atoms held, in a cell of 1.48 nm² by 30 Å, with a dipole correction. Its k-mesh is 2×2 shifted for structures and 3×3 shifted for energies, which are extrapolated from a Gaussian smearing of 0.2 eV. Each energy had a search for lower electronic states. rev-vdW-DF2's also tested for a magnet, and the other methods have spin only where it found one. Free molecules and solids were relaxed in rev-vdW-DF2 too, in cells and meshes of their own, and each method has one cutoff for them and the slab. Atoms count as bonded within 1.22 times the sum of their covalent radii plus 0.1 Å, and hollows of different stacking aren't told apart. Wavenumbers are with the slab held still, so by the reduced mass the stretch of a bond to one of its atoms is too low, by up to about half where that atom is much the lighter.", "search": "The learned potential PET-MAD relaxed 112 starts, which were made by docking it at random sites. It then tried 96 changes to the lowest. Another learned potential relaxed 144 more starts. DFT relaxed 4 of the proposed structures.", "known_errors": ["Against 9 binding energies of H, O and small molecules on Ru, Rh and Ir, derived from measurements, the mean absolute error was 0.33 eV (29% of the mean size) in rev-vdW-DF2, 0.49 (43%) in r²SCAN+rVV10, 0.33 (29%) in optB88-vdW and 0.29 (25%) in RPBE. In rev-vdW-DF2, all of them were too strong. RPBE's error is mostly that of NH₃ and two alkanes, which it binds too weakly or not at all. In rev-vdW-DF2, 7 differences between them of over 0.2 eV (0.61 on average) were 25% off, and 100% had the right sign. So rev-vdW-DF2 missed our pass mark (0.2 eV and 25%, with differences under 50% off and 85% right in sign). Trends between faces are barely tested. No measured case had a halogen, a precursor or a large ligand, or was on Mo or a compound.", "In all 26 whole reactions that were checked against tabulated enthalpies (of metal halides, carbonyls and RuO₄), all four methods put the way from the gaseous precursor to the film too far uphill, by a mean 1.6 to 1.9 eV a molecule (47% to 57% of the mean size). Their spread doesn't show this error, and how it's shared among the steps is unknown.", "A random 75 early fragments were searched again, about three times as hard and from another seed. In rev-vdW-DF2 that found a state over 0.1 eV lower (3% of a mean formation energy) in 6 of them, by at most 0.8 eV. The larger ones among them had had about 50 to 65 starts on PET-MAD, where later ones have 112."], "first_starts_that_became_something_else_on_PET-MAD": {"Al(iPr-amd)* + H*": 10}, "formation_energy_eV": {"reaction": "Al(solid) + 8 CH4(g) + 2 NH3(g) → AlH(iPr-amd)* + 10 H2(g)", "rev-vdW-DF2": 4.19, "r²SCAN+rVV10": 5.04, "optB88-vdW": 3.75, "RPBE": 7.9, "range": "4.15 eV, 80% of their mean size (1.29 eV without RPBE)", "signs": "agree"}, "in_rev-vdW-DF2": {"bonded": "Al to 2 Al and 1 Cu; C to 1 Al; N to 1 Al (×2)", "bonds_to_the_slab_Å": {"Al1–Cu(s)": [2.37], "Al1–Al(s)": [2.89, 2.9], "C6–Al(s)": [2.1], "N7–Al(s)": [2.01], "N18–Al(s)": [2.01]}, "own_bonds_Å": {"Al1–C6": 2.51, "C2–C6": 1.52, "Al1–N7": 1.97, "C6–N7": 1.57, "N7–C8": 1.5, "C8–C10": 1.53, "C8–C14": 1.53, "Al1–N18": 1.97, "C6–N18": 1.57, "N18–C19": 1.5, "C19–C21": 1.53, "C19–C25": 1.53, "Al1–H29": 1.6}, "bader_charge_e": -1.06, "bader_charges_e": {"Al1": 2.13, "C2": 0.02, "C6": -0.1, "N7": -1.46, "C8": 0.32, "C10": 0.0, "C14": -0.0, "N18": -1.46, "C19": 0.32, "C21": 0.0, "C25": -0.0}, "work_function_eV": {"clean": 4.1, "with_it": 3.58}, "d_band_centre_of_the_bonded_atoms_when_clean_eV": -3.42, "largest_move_of_a_slab_atom_Å": 0.5, "poses_and_their_eV_above_it_on_the_structures_mesh": [["Al to 2 Al and 1 Cu; C to 1 Al; N to 1 Al (×2)", 0.0], ["Al to 3 Al and 2 Cu; N to 1 Al; H to 1 Al", 0.29], ["Al to 3 Al and 2 Cu; N to 1 Al; H to 1 Al", 0.43], ["Al to 3 Al and 2 Cu; N to 1 Al; H to 1 Al", 0.48]], "structure_Å": "Al1 0.00 0.00 2.13; C2 3.31 1.12 3.17; H3 2.87 0.98 4.17; H4 4.21 0.49 3.11; H5 3.65 2.16 3.10; C6 2.37 0.80 2.00; N7 1.84 -0.67 2.05; C8 2.29 -1.56 3.18; H9 2.31 -0.95 4.10; C10 3.67 -2.18 2.98; H11 3.62 -2.96 2.19; H12 4.00 -2.68 3.90; H13 4.44 -1.45 2.69; C14 1.27 -2.68 3.41; H15 0.27 -2.30 3.64; H16 1.60 -3.30 4.27; H17 1.20 -3.34 2.53; N18 1.06 1.65 2.05; C19 0.87 2.63 3.18; H20 1.25 2.15 4.10; C21 1.59 3.96 2.98; H22 1.55 4.56 3.91; H23 2.65 3.84 2.70; H24 1.09 4.55 2.19; C25 -0.62 2.90 3.41; H26 -0.74 3.59 4.26; H27 -1.19 1.99 3.63; H28 -1.07 3.39 2.53; H29 -0.80 -0.27 3.49; Al(s) 1.59 -1.49 0.23; Al(s) 0.35 2.15 0.23; Cu(s) -0.61 -0.20 -0.15; Al(s) 3.49 1.18 0.27"}, "run_times": ["a search for a fragment's poses with the learned potential PET-MAD (167 atoms): 2,280 s on 16 vCPUs (Intel Xeon).", "relaxations with a learned potential, and not DFT (167 atoms): 46 s on one shared H100.", "rev-vdW-DF2 relaxation of a slab, 5 runs (138 to 167 atoms): 83 to 672 s each on 16 vCPUs (AMD EPYC, Intel Xeon).", "rev-vdW-DF2 single point on a slab, with a search for lower electronic states, 2 runs (138 atoms): 58 to 892 s each on 16 vCPUs (AMD EPYC, Intel Xeon).", "r²SCAN+rVV10 single point on a slab, with a search for lower electronic states, 2 runs (138 to 167 atoms): 311 to 727 s each on 16 vCPUs (AMD EPYC, Intel Xeon).", "optB88-vdW single point on a slab, with a search for lower electronic states, 2 runs (138 to 167 atoms): 207 to 238 s each on 16 vCPUs (Intel Xeon).", "RPBE single point on a slab, with a search for lower electronic states, 2 runs (138 to 167 atoms): 121 to 166 s each on 16 vCPUs (AMD EPYC, Intel Xeon).", "a run of the DFT code that needed more memory (167 atoms): 1,040 s on 16 vCPUs (AMD EPYC).", "rev-vdW-DF2 single point on a slab, with a search for lower electronic states (167 atoms): 454 s on 32 vCPUs (AMD EPYC).", "rev-vdW-DF2 force constants of an adsorbate by finite differences in the DFT code, 5 runs (167 atoms): 1,126 to 3,489 s each on 16 vCPUs (AMD EPYC, Intel Xeon)."]}